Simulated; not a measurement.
{"material": "amorphous SiO₂/largely crystalline HfO₂ with an oxide layer of Ca", "family": "dipole layers between amorphous silica and largely crystalline hafnia", "design": {"dopant": "Ca", "codopant": null, "share": 50}, "added_cations_1e14_per_cm2": {"Ca": 7.26}, "method": "Learned potentials made this structure. NEP89 quenched the two films, and PET-MAD relaxed them, and then, with every mass set to 25 u, melted the middle of the stack at 5000 K, held it at 3200 K for 4.5 ps, cooled it to 1400 K in 9 ps and then to 100 K, and relaxed it. r²SCAN at 500 eV (PAW, Γ point, dipole correction) then relaxed it for up to 12 steps, towards 0.12 eV/Å. Atoms tagged 0 stayed where the potentials put them, and those tagged 2 moved as one body. The undoped stacks' and crystalline oxides' values were calculated beforehand in the DFT code, with the same PAW files. A threshold shift is the vacuum step of a blank, which is the same stack with a layer of HfO₂, less this stack's.", "check_against_measurements": "This method missed its check: for six elements, differences between mean shifts were 0.32 V off, where 0.25 was allowed and predicting no change gives 0.44. That supports a large change's direction, and not its size. The other quantities are unchecked. No measured shift was compared for Ca.", "limits": "There is no silicon channel, gate metal or fixed charge, and the layer was put at the interface by hand. The potentials have no explicit long-range electrostatics. PET-MAD's energies favour large dipoles more than r²SCAN's do, so it probably exaggerates differences between layers. The slab's free faces can set its gap. The melt's height is fixed by an assumed volume for each oxide, which the added thickness mostly repeats.", "note": "This is one small glass. Its step scatters from glass to glass by 0.6 to 1.2 V, depending on the layer, so only the mean of many is a prediction. A state's shares are as the DFT code divides it among the atoms, and another division would give other shares.", "zero_of_the_shifts": "The blank only adds HfO₂ to HfO₂, which should shift nothing, yet its vacuum step lies 0.26 ± 0.05 V from that of the stack with no layer, for an unknown cause. So the zero of these shifts is unsure by about that much, and those from the blank were mostly more negative than the measured ones.", "threshold_shift_of_all_cells_V": {"mean": -0.842, "standard_error": 0.079, "cells": 128, "mean_from_the_stack_with_no_layer": -0.578}, "r2SCAN": {"vacuum_step_hafnia_less_silica_eV": -0.662, "slab_gap_eV": 4.169, "highest_filled_state_shares": {"Si": 0.0, "O": 0.95, "Hf": 0.04, "Ca": 0.01}, "lowest_empty_state_shares": {"Si": 0.0, "O": 0.41, "Hf": 0.58, "Ca": 0.0}, "threshold_shift_V": -0.19, "largest_force_left_eV_per_angstrom": 0.12, "dopants": {"Ca": {"effective_coordination_number": 4.93, "oxygen_bond_angstrom": 2.371, "share_of_its_oxygens_on_Si": 0.39, "share_of_its_oxygens_on_Hf": 0.61}}, "Si_O_Si_bridges": 45, "oxygens_on_one_Si": 6, "O_O_bonds": 0}, "structure_from_the_learned_potentials": {"cell_angstrom": [10.5, 10.5, 29.0], "elements": "Si O Si O O O O O O Si O O O O Si Si O Si O Si O O O O Si O Si Si O O Si O O Si Si Si O O O Si O Si O O O Si Si Si Si O O O O O O O O O O O Si Si O O Si O O Si O O O O O O O Hf Hf O O Hf O O O Hf O O Hf O Hf O O Hf O Hf O O Hf Hf O O Hf O O Hf O O O O Hf Hf Hf O O O O O Hf O Hf O O O O O O O O Hf Hf O O O Hf Hf Hf O O O O O O Hf Hf O O O O Ca Ca Ca Ca Ca Ca O O O O Ca Ca O", "tags": "0001010000110101000111100111100111110110010100100001100100011101111000111121211111212121212121111122121121212222111221222221121112212212122212221111111111111111", "positions_angstrom": [[9.522, 5.212, 6.625], [1.116, 10.161, 7.835], [8.882, 2.516, 6.618], [0.46, 0.226, 12.104], [2.77, 6.05, 5.792], [8.004, 3.199, 12.83], [8.828, 3.955, 5.841], [6.67, 3.954, 9.191], [2.35, 8.626, 5.91], [1.227, 9.735, 6.245], [0.358, 8.386, 13.162], [5.676, 8.21, 12.693], [7.623, 1.512, 6.351], [4.567, 8.224, 10.317], [9.323, 7.994, 6.564], [3.351, 4.486, 9.369], [2.025, 3.406, 5.53], [4.542, 7.228, 9.075], [2.175, 1.933, 7.58], [1.094, 1.601, 11.494], [8.248, 1.214, 10.833], [0.772, 1.6, 9.884], [0.772, 3.022, 12.142], [5.944, 7.46, 8.256], [6.15, 8.318, 6.876], [2.737, 1.474, 11.764], [7.57, 4.597, 13.627], [10.053, 8.059, 9.678], [2.916, 0.209, 9.556], [8.635, 5.38, 7.992], [1.447, 2.0, 6.123], [6.97, 9.355, 10.564], [6.047, 2.433, 11.211], [5.587, 9.004, 11.316], [9.318, 5.59, 11.364], [1.571, 4.457, 11.885], [1.71, 0.561, 5.402], [4.193, 3.129, 9.661], [4.874, 10.485, 11.44], [3.375, 7.465, 6.36], [9.518, 6.581, 5.782], [7.384, 1.895, 12.074], [7.717, 8.217, 6.457], [4.321, 5.75, 9.705], [3.365, 7.484, 7.986], [2.111, 4.739, 6.506], [1.012, 9.087, 11.924], [8.258, 4.146, 8.967], [6.875, 0.624, 7.517], [3.033, 4.495, 7.801], [9.944, 7.774, 8.07], [6.967, 0.86, 13.175], [0.304, 5.495, 12.06], [5.924, 9.937, 6.969], [8.842, 2.826, 8.216], [9.477, 9.489, 10.143], [4.935, 7.755, 5.905], [0.576, 4.932, 7.004], [10.242, 9.147, 5.876], [0.966, 8.246, 10.479], [8.136, 10.319, 9.997], [5.746, 2.703, 9.619], [5.98, 1.523, 8.509], [9.226, 6.891, 10.424], [3.314, 0.07, 11.119], [8.986, 4.327, 10.4], [5.933, 4.666, 13.699], [1.67, 0.915, 8.733], [10.326, 1.927, 6.246], [8.086, 10.448, 8.362], [2.031, 4.494, 10.3], [2.626, 9.37, 11.966], [7.011, 3.059, 17.474], [8.501, 8.785, 19.126], [1.468, 4.675, 23.593], [2.757, 0.837, 15.998], [8.473, 6.12, 22.063], [9.734, 7.34, 17.23], [1.773, 0.688, 19.888], [10.119, 0.242, 19.015], [8.655, 8.73, 14.988], [1.4, 6.302, 19.971], [6.716, 2.284, 21.587], [10.418, 3.709, 19.648], [1.461, 2.231, 23.53], [1.332, 6.174, 15.468], [3.217, 3.527, 23.169], [1.154, 1.701, 15.408], [6.718, 3.534, 23.174], [3.054, 7.576, 18.269], [4.971, 9.925, 23.59], [3.315, 2.244, 19.428], [10.215, 7.527, 21.572], [3.106, 9.491, 19.485], [8.391, 0.97, 19.894], [0.876, 8.985, 19.183], [8.36, 8.816, 16.954], [5.067, 8.552, 17.23], [6.721, 10.254, 21.776], [8.474, 9.932, 23.588], [7.007, 2.526, 19.35], [3.221, 4.998, 21.778], [6.454, 9.681, 16.48], [6.808, 7.548, 19.555], [10.218, 10.253, 21.766], [2.056, 3.849, 19.624], [3.216, 2.277, 21.582], [9.612, 10.353, 17.149], [4.971, 0.868, 22.068], [10.221, 8.781, 23.156], [1.469, 0.865, 22.055], [10.21, 2.281, 21.576], [3.552, 10.002, 17.584], [2.991, 2.213, 17.456], [8.392, 3.793, 19.723], [8.469, 2.239, 23.539], [4.971, 6.116, 22.066], [10.378, 4.998, 18.174], [3.222, 8.779, 23.16], [6.731, 7.532, 21.581], [3.225, 7.525, 21.577], [3.223, 10.25, 21.769], [4.965, 4.677, 23.598], [6.733, 7.24, 17.539], [5.189, 8.758, 19.26], [1.47, 7.484, 23.525], [5.006, 3.275, 19.25], [2.27, 7.613, 16.312], [10.22, 7.247, 19.198], [8.481, 7.488, 23.538], [6.72, 5.004, 21.784], [4.532, 0.672, 19.949], [8.469, 0.872, 22.061], [1.47, 6.111, 22.059], [3.241, 5.635, 19.176], [4.964, 2.234, 23.543], [8.475, 6.352, 19.929], [4.976, 7.485, 23.536], [8.47, 4.682, 23.594], [10.22, 4.998, 21.774], [5.08, 6.161, 19.927], [6.726, 8.782, 23.166], [10.216, 3.528, 23.165], [1.472, 9.925, 23.58], [4.165, 1.786, 15.002], [4.16, 7.633, 15.613], [0.028, 2.146, 18.515], [4.912, 3.356, 16.764], [6.687, 9.551, 14.236], [9.87, 6.776, 14.438], [1.387, 3.904, 16.649], [10.424, 10.316, 14.757], [4.433, 6.407, 13.529], [8.321, 4.95, 15.01], [2.872, 4.673, 12.799], [1.813, 9.413, 15.61], [8.256, 5.748, 12.585], [8.246, 5.006, 17.339], [4.402, 2.815, 13.063], [3.344, 5.041, 17.337]]}, "structure_after_r2SCAN": {"cell_angstrom": [10.5, 10.5, 29.0], "elements": "Si O Si O O O O O O Si O O O O Si Si O Si O Si O O O O Si O Si Si O O Si O O Si Si Si O O O Si O Si O O O Si Si Si Si O O O O O O O O O O O Si Si O O Si O O Si O O O O O O O Hf Hf O O Hf O O O Hf O O Hf O Hf O O Hf O Hf O O Hf Hf O O Hf O O Hf O O O O Hf Hf Hf O O O O O Hf O Hf O O O O O O O O Hf Hf O O O Hf Hf Hf O O O O O O Hf Hf O O O O Ca Ca Ca Ca Ca Ca O O O O Ca Ca O", "tags": "0001010000110101000111100111100111110110010100100001100100011101111000111121211111212121212121111122121121212222111221222221121112212212122212221111111111111111", "positions_angstrom": [[9.522, 5.212, 6.625], [1.116, 10.161, 7.835], [8.882, 2.516, 6.618], [0.422, 0.172, 12.046], [2.77, 6.05, 5.792], [8.058, 3.164, 12.714], [8.828, 3.955, 5.841], [6.67, 3.954, 9.191], [2.35, 8.626, 5.91], [1.227, 9.735, 6.245], [0.227, 8.305, 13.032], [5.666, 8.147, 12.621], [7.623, 1.512, 6.351], [4.533, 8.272, 10.27], [9.323, 7.994, 6.564], [3.341, 4.485, 9.372], [2.025, 3.406, 5.53], [4.542, 7.228, 9.075], [2.175, 1.933, 7.58], [1.048, 1.561, 11.48], [8.303, 1.218, 10.754], [0.751, 1.586, 9.864], [0.718, 2.988, 12.105], [5.944, 7.46, 8.256], [6.15, 8.318, 6.876], [2.687, 1.433, 11.748], [7.539, 4.514, 13.508], [10.053, 8.032, 9.67], [2.916, 0.201, 9.552], [8.635, 5.38, 7.992], [1.447, 2.0, 6.123], [6.927, 9.394, 10.518], [6.069, 2.354, 11.178], [5.57, 9.002, 11.29], [9.314, 5.569, 11.338], [1.538, 4.403, 11.846], [1.71, 0.561, 5.402], [4.202, 3.143, 9.684], [4.829, 10.462, 11.493], [3.375, 7.465, 6.36], [9.518, 6.581, 5.782], [7.444, 1.85, 12.008], [7.717, 8.217, 6.457], [4.308, 5.757, 9.719], [3.365, 7.484, 7.986], [2.111, 4.739, 6.506], [0.971, 9.035, 11.871], [8.258, 4.146, 8.967], [6.875, 0.624, 7.517], [3.033, 4.495, 7.801], [9.944, 7.774, 8.07], [7.122, 0.786, 13.104], [0.293, 5.462, 12.043], [5.924, 9.937, 6.969], [8.842, 2.826, 8.216], [9.46, 9.444, 10.154], [4.935, 7.755, 5.905], [0.576, 4.932, 7.004], [10.242, 9.147, 5.876], [0.989, 8.222, 10.408], [8.145, 10.302, 9.983], [5.75, 2.698, 9.614], [5.98, 1.523, 8.509], [9.226, 6.865, 10.402], [3.276, 0.025, 11.124], [9.016, 4.304, 10.374], [5.906, 4.532, 13.536], [1.67, 0.915, 8.733], [10.326, 1.927, 6.246], [8.086, 10.448, 8.362], [1.994, 4.477, 10.258], [2.584, 9.325, 11.965], [7.014, 2.63, 17.16], [8.484, 8.388, 18.853], [1.433, 4.239, 23.251], [2.696, 0.529, 15.654], [8.438, 5.684, 21.721], [9.657, 7.019, 16.872], [1.722, 0.257, 19.569], [10.123, -0.147, 18.73], [8.464, 8.574, 14.747], [1.359, 5.886, 19.63], [6.681, 1.848, 21.245], [10.398, 3.32, 19.331], [1.426, 1.795, 23.188], [1.339, 6.024, 15.262], [3.182, 3.091, 22.827], [1.172, 1.53, 15.055], [6.683, 3.098, 22.831], [3.082, 7.156, 17.98], [4.936, 9.489, 23.248], [3.281, 1.83, 19.106], [10.18, 7.091, 21.23], [3.075, 9.064, 19.197], [8.365, 0.55, 19.566], [0.865, 8.548, 18.735], [8.274, 8.518, 16.701], [5.016, 8.17, 16.976], [6.686, 9.818, 21.434], [8.439, 9.496, 23.245], [6.998, 2.091, 19.031], [3.186, 4.562, 21.436], [6.374, 9.43, 16.402], [6.782, 7.163, 19.242], [10.182, 9.817, 21.424], [2.026, 3.443, 19.292], [3.181, 1.841, 21.24], [9.558, 10.035, 16.879], [4.936, 0.432, 21.725], [10.186, 8.345, 22.814], [1.434, 0.429, 21.713], [10.175, 1.845, 21.234], [3.43, 9.575, 17.268], [2.966, 1.824, 17.136], [8.364, 3.376, 19.404], [8.434, 1.803, 23.197], [4.936, 5.68, 21.724], [10.332, 4.642, 17.867], [3.187, 8.343, 22.818], [6.696, 7.096, 21.239], [3.19, 7.089, 21.235], [3.188, 9.814, 21.427], [4.93, 4.241, 23.256], [6.675, 6.894, 17.218], [5.14, 8.358, 18.997], [1.435, 7.048, 23.183], [4.99, 2.824, 18.935], [2.151, 7.505, 16.118], [10.178, 6.818, 18.838], [8.446, 7.052, 23.196], [6.685, 4.568, 21.442], [4.479, 0.244, 19.608], [8.434, 0.436, 21.719], [1.435, 5.675, 21.717], [3.232, 5.228, 18.851], [4.929, 1.798, 23.201], [8.423, 5.925, 19.565], [4.941, 7.049, 23.194], [8.435, 4.246, 23.252], [10.185, 4.562, 21.431], [5.073, 5.737, 19.588], [6.691, 8.346, 22.824], [10.181, 3.092, 22.823], [1.437, 9.489, 23.238], [4.236, 1.338, 14.704], [4.028, 7.468, 15.329], [0.015, 1.755, 18.215], [4.921, 2.924, 16.506], [6.482, 9.59, 14.185], [9.802, 6.646, 14.37], [1.378, 3.615, 16.325], [10.224, 10.211, 14.553], [4.404, 6.293, 13.386], [8.278, 4.809, 14.893], [2.865, 4.559, 12.728], [1.632, 9.238, 15.322], [8.207, 5.71, 12.511], [8.165, 4.635, 17.154], [4.394, 2.678, 12.929], [3.396, 4.584, 17.048]]}, "run_times": ["melt and quench of 2 cells with the learned potential PET-MAD, 64 runs (160 atoms): 2,224 to 5,007 s each on 4 vCPUs (AMD EPYC, Intel Xeon).", "r²SCAN relaxation, 128 runs (160 atoms): 94 to 841 s each on 16 vCPUs (AMD EPYC, Intel Xeon).", "HSE06 single point, 4 runs (160 atoms): 440 to 697 s each on 16 vCPUs (AMD EPYC, Intel Xeon)."]}